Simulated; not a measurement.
{"capacitor": "A film of polar (Pca2₁) HfO₂ (001), 8 cation planes thick, at the polar bulk's lattice, between Nb(110) electrodes", "model": "It's a periodic stack at 0 K, which starts as one domain with abrupt, coherent interfaces, though the search may move their outermost anions. One slab of the electrode joins the film's top to the next image's bottom, which shorts the capacitor. The cell's area is 78.5 Å², each plane has 6 of the film's cations, and the electrodes are strained onto it. Unless a change is named, the film starts stoichiometric, with each face ending in half of a plane of O, one for each outermost cation. Polarisation is counted from the cubic fluorite's, with every O kept between its two planes of cations.", "method": "Plane-wave PAW DFT in VASP 6.6.1 at 520 eV, with 2 irreducible k-points, Gaussian smearing of 0.15 eV and no spin. For each face the learned potential PET-MAD proposed structures, from a basin-hopping search of the registry and the outermost atoms' places, at one orientation of the electrode. Where it found several low ones, they were ranked by three DFT steps each, in a film of 6 cation planes whose middle was held as in the bulk. The whole stack's atoms and its third cell vector were then relaxed in r²SCAN+rVV10, with PET-MAD proposing the steps. Every other method is a single point on that structure. A barrier is the distance from the Fermi level to the film's band edge, extrapolated to its outermost cations along the straight line of the electrostatic potential at its middle's atoms, whose slope is the field. In a polar (001) fluorite that line is fitted with a tail from each face, which falls to 31% a plane, so its field is the one that the middle would have without the faces' distortions. r²SCAN+rVV10's edges are those of a crystal that repeats the film's middle, on a Γ-centred mesh and without spin–orbit coupling. Each other method's edges are those, moved by its difference from r²SCAN+rVV10 in the bulk. r²SCAN+rVV10, PBEsol, LDA and RPBE, whose gaps are too small, are each self-consistent in the whole stack, as is TASK, whose gap is wider. The values with HSE06's edges keep r²SCAN+rVV10's potential and Fermi level in the stack. The polarisation is the Berry phase of the crystal that repeats the middle, and the displacement field adds the electrons' response to the film's field, by PBEsol's optical permittivity. A layer's offset is null where it lacks a fifth or more of the bulk's anions. A contact is a pair within 1.2 times the sum of its covalent radii, and isn't a bond where anions lie between two metals.", "known_errors": "These ideal interfaces miss our marks against measured ones, which are rough, oxidised and full of defects. Our 52 barriers with HSE06's edges are a mean of 0.6 eV (28%) off, counting three that we couldn't calculate as wholly wrong, and their changes between electrodes 0.47 eV (94%), with 71% of signs right. In GaN the Fermi level always came out too near the valence band, by up to 1.2 eV. In our own tests, HSE06 in the whole stack differed from its edges alone by a mean of 0.15 eV, and by up to 0.7 (25%). An electrode twice as thick moved two stacks' barriers by up to 0.07 eV (3%), and Quantum ESPRESSO matched VASP's PBEsol barriers to a mean of 0.01 eV (under 1%). The barriers' changes on switching also miss our mark. Eight are a mean of 0.7 eV (130%) from measured ones, which is worse than guessing no change. SrRuO₃'s screening length on BaTiO₃ is 2.1 and 3.4 times two measured ones. An electrode twice as thick moved two stacks' changes by 0.05 eV (14 and 10%). Faces of nearly the same energy can have very different barriers, and the search can miss a lower one. Between HfO₂, Hf₀.₅Zr₀.₅O₂ and ZrO₂ on one electrode, beyond the usual shift between those films, 30% of the barriers differed by over 0.25 eV (14% of their mean), and the worst by 2.5 eV, which can reverse the change on switching. So such a difference may come from the face that was found, and not from the film or electrode.", "numerical_checks": "The relaxation took 6 DFT points, and left a largest force of 0.026 eV/Å. With the faces' tails fitted, r²SCAN+rVV10's voltage across the film, as the top's barrier less the bottom's, is 0.47 V, where a plain line gives 0.23. A single point with spin ended with no moment over 0.05 µB. A finer k-mesh moves PBEsol's barriers by up to 0.018 eV (0.4% of its gap), and the voltage across the film from 0.454 to 0.438 V (by 4%).", "the_film's_bulk": {"lattice": "stress-free", "atoms_in_its_cell": 12, "that_cell's_r²SCAN+rVV10_edges_A": [5.221, 5.012, 5.035], "angles_deg": [90.0, 90.0, 90.0], "gaps_eV": {"r²SCAN+rVV10": 4.95, "PBEsol": 4.36, "LDA": 4.28, "RPBE": 4.54, "TASK": 5.82, "HSE06": 6.12}, "the_polar_phase's_r²SCAN+rVV10_polarisation_across_the_film_uC_per_cm2": 54.8, "its_PBEsol_optical_permittivity": 5.0}, "the_electrodes": {"crystal": "bcc Nb", "face": "Nb(110)", "r²SCAN+rVV10_bulk_a_b_c_A": [3.295, 3.295, 3.295], "principal_strains_to_fit_the_film_percent": [-2.7, -4.5], "atomic_planes": 5, "atoms_in_its_first_plane": {"Nb": 11}}, "on_switching": {"about": "The downward state is the upward one inverted. Each polarity has its own lowest interfaces, so these include any change in their bonding or registry, which a real electrode may not follow. The effective screening length is ε₀ times the barrier's change over the displacement field's, and is negative where that bonding outweighs the imperfect screening.", "either_electrode": {"electron_barrier_with_the_polarisation_pointing_away_less_towards_it_eV": {"r²SCAN+rVV10": -0.47, "PBEsol": -0.45, "LDA": -0.47, "RPBE": -0.47, "TASK": -0.49, "the_methods_agree_in_sign": "yes", "PBEsol_on_a_finer_k-mesh": -0.44}, "r²SCAN+rVV10_effective_screening_length_A": -0.035}}, "polarised_upwards": {"outcome": "It stays polar, with 106% of the bulk's polarisation across its middle.", "between_the_outermost_cation_planes_A": 17.46, "barriers_at_the_bottom_and_top_eV": {"HSE06's edges on r²SCAN+rVV10's line-up": {"for_electrons": [1.89, 2.36], "for_holes": [4.28, 3.81]}, "r²SCAN+rVV10": {"for_electrons": [1.47, 1.94], "for_holes": [3.53, 3.06]}, "PBEsol": {"for_electrons": [1.2, 1.65], "for_holes": [3.21, 2.76]}, "LDA": {"for_electrons": [1.13, 1.6], "for_holes": [3.2, 2.73]}, "RPBE": {"for_electrons": [1.32, 1.79], "for_holes": [3.27, 2.8]}, "TASK": {"for_electrons": [1.89, 2.38], "for_holes": [3.98, 3.49]}, "PBEsol_on_a_finer_k-mesh": {"for_electrons": [1.22, 1.66], "for_holes": [3.2, 2.76]}}, "upward_field_in_the_film_MV_per_cm": {"r²SCAN+rVV10": 2.7, "PBEsol": 2.6, "LDA": 2.7, "RPBE": 2.7, "TASK": 2.8}, "r²SCAN+rVV10_in_the_middle": {"upward_polarisation_of_its_structure_at_no_field_uC_per_cm2": 58.1, "upward_displacement_field_uC_per_cm2": 59.2, "strain_across_the_film_percent": -0.3}, "r²SCAN+rVV10_cation_planes_from_the_bottom": {"height_A": [0.0, 2.49, 5.01, 7.52, 10.04, 12.54, 15.05, 17.46], "cations'_offset_above_their_layer's_anions_A": [null, 0.29, 0.3, 0.3, 0.31, 0.31, 0.33, null], "that_offset_in_the_bulk_A": [0.29, 0.29, 0.29, 0.29, 0.29, 0.29, 0.29, 0.29], "states_at_the_Fermi_level_per_eV_and_cation": [0.14, 0.0057, 0.00049, 4e-05, 8.8e-05, 0.0011, 0.011, 0.23], "cations'_mean_Bader_charge_e": [2.35, 2.65, 2.65, 2.65, 2.66, 2.66, 2.65, 2.21]}, "r²SCAN+rVV10_interfaces": {"bottom": {"outermost_cations_to_the_electrode's_first_plane_A": 2.92, "that_plane's_buckling_A": 0.29, "outermost_non-metals'_heights_beyond_those_cations_A": {"O": [1.35, 1.38, 1.49, 1.49, 1.69, 1.7]}, "contacts_from_the_film_to_the_electrode": [{"pair": "O–Nb", "per_nm2": 22.9, "shortest_and_mean_A": [2.12, 2.22]}, {"pair": "Hf–Nb", "per_nm2": 28.0, "shortest_and_mean_A": [2.95, 3.53]}], "Bader_charge_of_the_electrode's_nearer_half_e_per_nm2": 4.81, "outermost_non-metals'_mean_Bader_charges_e": {"O": -1.34}, "search": "PET-MAD relaxed 192 structures, and DFT tried 4. In J/m² over the chosen one they had 0.00, 0.01, 0.05, 0.04 in r²SCAN+rVV10, roughly, and 0.00, 0.01, 0.01, 0.03 on PET-MAD."}, "top": {"outermost_cations_to_the_electrode's_first_plane_A": 2.67, "that_plane's_buckling_A": 0.65, "outermost_non-metals'_heights_beyond_those_cations_A": {"O": [0.15, 0.27, 0.34, 0.41, 0.52, 1.18]}, "contacts_from_the_film_to_the_electrode": [{"pair": "O–Nb", "per_nm2": 10.2, "shortest_and_mean_A": [2.1, 2.2]}, {"pair": "Hf–Nb", "per_nm2": 31.8, "shortest_and_mean_A": [2.83, 3.39]}], "Bader_charge_of_the_electrode's_nearer_half_e_per_nm2": 0.9, "outermost_non-metals'_mean_Bader_charges_e": {"O": -1.33}, "search": "PET-MAD relaxed 192 structures, and DFT tried 4. In J/m² over the chosen one they had 0.04, 0.04, 0.03, 0.00 in r²SCAN+rVV10, roughly, and -0.02, -0.02, -0.00, 0.00 on PET-MAD."}}, "r²SCAN+rVV10_structure": {"formula": "O96Hf48Nb55", "cell_A": [[5.221, 0.0, 0.0], [0.0, 15.035, 0.0], [1.823, -6.833, 32.877]], "only_these_atoms_are_printed": "those from 0.7 Å inside the outermost cations' planes to 3.7 Å outside", "atoms_x_y_z_A": "Nb 0.98 10.74 -3.02; Nb 3.43 12.19 -3.01; Nb 2.77 2.68 -2.98; Nb 0.61 13.58 -2.97; Nb 3.82 9.34 -2.94; Nb 0.35 1.36 -2.93; Nb 5.16 4.12 -2.91; Nb 3.02 14.99 -2.91; Nb 1.53 8.09 -2.87; Nb 4.52 6.77 -2.85; Nb 2.26 5.39 -2.73; O 1.72 12.22 -1.70; O 4.51 10.93 -1.69; O 1.24 14.99 -1.49; O 3.91 1.38 -1.49; O 3.49 4.01 -1.38; O 3.93 13.65 -1.35; Hf 4.94 0.04 -0.04; Hf 2.51 2.56 -0.04; Hf 5.00 5.00 -0.03; Hf 2.41 7.59 -0.01; Hf 5.06 10.02 0.03; Hf 2.49 12.67 0.09; O 0.75 1.65 0.67; Hf 2.44 0.22 17.21; Hf 2.83 4.96 17.45; Hf 5.22 12.57 17.46; Hf 0.16 7.49 17.51; Hf 2.68 9.96 17.56; Hf 0.09 2.69 17.57; O 4.85 5.50 17.61; O 2.12 6.81 17.73; O 1.87 11.80 17.80; O 4.54 10.73 17.87; O 4.05 1.18 17.98; O 1.45 1.33 18.64; Nb 5.21 5.29 19.79; Nb 2.39 6.87 19.86; Nb 1.83 12.13 19.92; Nb 4.58 10.77 19.98; Nb 3.59 1.26 20.03; Nb 1.26 14.81 20.18; Nb 4.13 13.50 20.26; Nb 2.99 4.10 20.30; Nb 0.83 2.60 20.31; Nb 4.82 8.05 20.36; Nb 2.06 9.44 20.43"}}, "run_times": ["r²SCAN+rVV10 relaxation of the film's bulk crystal in VASP (12 atoms): 678 s on 32 vCPUs (AMD EPYC).", "r²SCAN+rVV10, PBEsol, LDA, RPBE, TASK band edges of the film's bulk crystal in VASP (12 atoms): 100 s on 32 vCPUs (AMD EPYC).", "HSE06 band edges of the film's bulk crystal in VASP (12 atoms): 1,671 s on 32 vCPUs (AMD EPYC).", "r²SCAN+rVV10 Berry phases and PBEsol optical permittivity of the film's bulk crystal in VASP (12 atoms): 1,045 s on 32 vCPUs (AMD EPYC).", "r²SCAN+rVV10 relaxation of an electrode's bulk crystal in VASP (2 atoms): 360 s on 16 vCPUs (AMD EPYC).", "search for an interface's structure with the learned potential PET-MAD, 2 runs (127 atoms): 618 to 802 s each on 32 vCPUs (AMD EPYC).", "first relaxation of a capacitor with the learned potential PET-MAD, 8 runs (163 to 199 atoms): 11 to 33 s each on 8 vCPUs (AMD EPYC, Intel Xeon).", "r²SCAN+rVV10 relaxation of a capacitor in VASP, with steps from PET-MAD, 8 runs (163 to 199 atoms): 1,795 to 5,823 s each on 32 vCPUs (AMD EPYC).", "r²SCAN+rVV10 single point of a capacitor in VASP, with Bader charges by critic2 (199 atoms): 1,538 s on 32 vCPUs (AMD EPYC).", "PBEsol, LDA, RPBE single points of a capacitor in VASP (199 atoms): 2,360 s on 32 vCPUs (AMD EPYC).", "PBEsol single point of a capacitor in VASP (199 atoms): 1,552 s on 32 vCPUs (AMD EPYC).", "r²SCAN+rVV10 single point of a capacitor with spin in VASP (199 atoms): 4,743 s on 32 vCPUs (AMD EPYC).", "TASK single point of a capacitor in VASP (199 atoms): 1,608 s on 32 vCPUs (AMD EPYC).", "r²SCAN+rVV10 band edges and Berry phase of a crystal that repeats the film's middle in VASP (12 atoms): 111 s on 32 vCPUs (Intel Xeon)."]}